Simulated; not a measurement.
{"step": "Ru(C2H5)Cp(CO)2* → Ru(C2H5)(CO)2* + (Cp)*", "covered_by": "H*, 16 in the cell, or 10.1 a nm²", "abbreviations": {"Cp": "cyclopentadienyl, C5H5"}, "face": "Ru(0001)", "about": "Part of a network of reactions for the thermal atomic layer deposition of Ru on itself. The slab was cut from the crystal at rev-vdW-DF2's lattice (a = 2.711, c = 4.276 Å), and is 6.4 Å thick, with its lowest 50% of atoms held. In rev-vdW-DF2's tests of this slab with Cl, CO and an adatom, a finer k-mesh than the energies' moved an energy of adsorption by up to 0.01 eV (0.5%), a wider cell (where the site was the same) by 0.01 eV (0.6%), and more held layers by 0.07 eV (3.3%), where the percentages are of those energies' mean size.", "method": "Plane-wave PAW DFT in our DFT code. rev-vdW-DF2 made the structures and vibrations, from starts that learned potentials proposed, and r²SCAN+rVV10, optB88-vdW and RPBE are single points on those structures. optB88-vdW is close kin to rev-vdW-DF2, so their agreement shows little. RPBE has no dispersion, so it binds large fragments too weakly, to the slab and to each other. A star marks what is adsorbed. Energies are electronic, with no zero-point energy unless they say so. PET-MAD ran with D3 dispersion. The slab is Ru100, with its lowest 50 atoms held, in a cell of 1.59 nm² by 25 Å, with a dipole correction. Its k-mesh is 2×2 shifted for structures and 3×3 shifted for energies, which are extrapolated from a Gaussian smearing of 0.2 eV. Each energy had a search for lower electronic states. rev-vdW-DF2's also tested for a magnet, and the other methods have spin only where it found one. In a bond or a structure the slab's atoms are marked (s) and the layer's (l), and z is from the slab's highest atom under the layer alone. Atoms count as bonded within 1.22 times the sum of their covalent radii plus 0.1 Å, and hollows of different stacking aren't told apart. Wavenumbers are with the slab held still, so by the reduced mass the stretch of a bond to one of its atoms is too low, by up to about half where that atom is much the lighter. The layer is held still too, so the stretch of a heavy atom's bond to one of its light atoms can be several times too low. The layer's copies are spectators, and whatever the equation names is added to them. Every structure has that same count, which stay whole on the slab but are arranged anew, and its energy is taken against the layer alone, as its own search arranged it, which needn't be the lowest way. What is added can squeeze the spectators into the rest of a small cell, which can cost more than on a wide face at this coverage. Only a metal atom that is added, bare or in a complex, may bond to spectators, and not if one of its ligands is their like. Any other bond to one counts as another species, and so as another step. Whether such a layer would form, or last at a process's temperature, isn't tested here. Each reactant and product is at its lowest found, in a cell of its own with the whole layer. But Ru(C2H5)Cp(CO)2* was sought by landing the free molecule, so a lower form may lie behind a barrier. A path may pass through such a form, and the values still count from the given one.", "the_layer_alone_in_rev-vdW-DF2": {"copies_by_their_bonds": {"H to 3 Ru": 16}}, "search": "The learned potential PET-MAD began 32 scans, tried tops in 144 further arrangements of the spectators, and refined the lowest. DFT tried 3 of its lowest paths, and a lower one may exist. Moves between sites, of the spectators too, are taken to be faster than the step.", "known_errors": ["Against 15 barriers of small molecules on Ru, Rh, Ir and NiAl, derived from measurements (three are those of functionals that match molecular beams, one of them RPBE), the mean absolute error was 0.41 eV (46% of the mean size) in rev-vdW-DF2, 0.50 (55%) in r²SCAN+rVV10, 0.35 (39%) in optB88-vdW and 0.16 (18%) in RPBE. On average rev-vdW-DF2 put the 7 from the gas 0.56 eV (77%) too low, the 5 splittings on the surface 0.29 eV (31%) too low and the 3 recombinations 0.28 eV (22%) too high. In rev-vdW-DF2, 29 differences between them of over 0.2 eV (0.87 on average) were 58% off, and 86% had the right sign. So rev-vdW-DF2 missed our pass mark (0.2 eV and 25%, with differences under 50% off and 85% right in sign). RPBE met it. Trends between faces are barely tested. No measured case had a halogen, a precursor or a large ligand, or was on Mo or a silicide.", "In all 26 whole reactions that were checked against tabulated enthalpies (of metal halides, carbonyls and RuO₄), all four methods put the way from the gaseous precursor to the film too far uphill, by a mean 1.6 to 1.9 eV a molecule (47% to 57% of the mean size). Their spread doesn't show this error, and how it's shared among the steps is unknown.", "That check is of clean faces. Among spectators only two values were checked, water's binding among O on Ru and CO's barrier to burning among O on Rh (with 0.44 of a layer, against the measured 0.5), and the mean absolute error was 0.18 eV (20% of the mean size) in rev-vdW-DF2, 0.33 (37%) in r²SCAN+rVV10, 0.18 (21%) in optB88-vdW and 0.27 (30%) in RPBE. These are too few for a pass.", "A lower arrangement may exist. A fragment that is no step's reactant has seldom had such a start.", "Of 161 random states and tops on covered faces, a search twice as long from another seed found one lower by over 0.1 eV for 29 (18%), by 1.12 eV at most, and only a higher one for 25. It found one for 1 of the 2 that had none.", "In 14 random cases with no spin in the narrower cells, VASP's r²SCAN+rVV10 gave the saddles' heights over their two ends within 0.008 eV of this program's on average (1.0% of their mean size), and 0.04 eV at worst."], "outcome": "The top is a saddle that was converged on DFT's forces, with a negative curvature along its mode. DFT relaxations from its two sides gave the structures before and after it. Those could stop at 0.05 eV/Å, so either may be a shelf and no true minimum. It's the highest point of a path of several stages, not all of which DFT followed. The reactants are still whole on both sides of this saddle, so it only changes how they're bound. A further search went on from there towards the products, and its top lies 0.21 eV lower in rev-vdW-DF2.", "top_above_the_reactants_eV": {"covered": {"rev-vdW-DF2": 1.34, "r²SCAN+rVV10": 1.42, "optB88-vdW": 1.39, "RPBE": 1.48, "range": "0.14 eV, 10% of their mean size (0.08 eV without RPBE)"}, "clean": {"r²SCAN+rVV10": 0.6, "optB88-vdW": 0.54, "RPBE": 0.68}}, "top_above_the_free_molecule_eV": {"covered": {"rev-vdW-DF2": -1.12, "r²SCAN+rVV10": -1.49, "optB88-vdW": -0.99, "RPBE": 1.51, "range": "3.00 eV, 235% of their mean size (0.50 eV without RPBE)", "signs": "differ, but only by RPBE's"}, "clean": {"rev-vdW-DF2": -2.25, "r²SCAN+rVV10": -2.71, "optB88-vdW": -2.11, "RPBE": 0.33}}, "rise_of_the_top_from_the_clean_face_eV": {"r²SCAN+rVV10": 1.22, "optB88-vdW": 1.11, "RPBE": 1.18, "signs": "agree"}, "entrance": "PET-MAD pressed the molecule through the layer onto the slab and lifted it off in several ways, and DFT relaxed only the highest point of the lowest one or two, with the height of its centre held and springs that keep its bonds from stretching far, which can raise it. A point whose layer then moved by over 0.8 Å is passed over, so the easiest way in may be lower. It lay 3.1 Å from the slab, and at -0.30 eV against the free molecule in rev-vdW-DF2. So no clear barrier over the gas was seen, but the potential may hide one further in.", "rates": {"about": "By transition-state theory, at kT/h over the highest in free energy of the top and the two sides, with no tunnelling, diffusion or count of equivalent paths. Where two fragments meet, a constant is per site, and is to be multiplied by both coverages. The adsorbate's atoms vibrate harmonically on a rigid slab, with imaginary modes and those under 50 cm⁻¹ raised to that, which understates the entropy of what is loosely bound. They leave out the layer's own vibrations and the entropy of its arrangements. The products apart have no energy here, so no rise to them is counted.", "°C": [200, 300, 400], "forward": {"rev-vdW-DF2_zero_point_change_to_the_top_eV": -0.06, "rev-vdW-DF2_prefactor_over_the_top_at_300_°C_per_s": "2.4e+12", "log10_rate_constant_per_s": {"rev-vdW-DF2": [-1.3, 1.1, 2.8], "r²SCAN+rVV10": [-2.2, 0.4, 2.2], "optB88-vdW": [-1.8, 0.7, 2.5], "RPBE": [-2.8, -0.1, 1.8], "range": [1.5, 1.2, 1.0], "range_without_RPBE": [0.9, 0.7, 0.6]}}, "from_the_gas": {"about": "Of an ideal gas that is trapped at every collision, and then either leaves or takes this step, on 15 sites a nm². It assumes a free way to where the path begins, which may be a ready hole in the layer, so the real chance may be orders of magnitude lower.", "collisions_per_site_and_s_at_10_Pa": [5100.0, 4600.0, 4300.0], "log10_chance_per_collision_if_the_way_in_is_free": {"rev-vdW-DF2": [0.0, 0.0, 0.0], "r²SCAN+rVV10": [0.0, 0.0, 0.0], "optB88-vdW": [0.0, 0.0, 0.0], "RPBE": [-22.4, -19.6, -17.6], "range": [22.4, 19.6, 17.6], "range_without_RPBE": [0.0, 0.0, 0.0]}}}, "in_rev-vdW-DF2": {"apart": {"Ru(C2H5)Cp(CO)2*": "Ru to 3 Ru; C to 3 Ru; O to 1 Ru; C to 1 Ru"}, "along_the_path": {"before": {"eV_against_the_top_on_the_structures_mesh": -0.93, "parting_Ru1–C15_Å": 2.23, "bonded": "Ru to 3 Ru; C to 3 Ru; O to 1 Ru; C to 1 Ru"}, "top": {"eV_against_the_top_on_the_structures_mesh": 0.0, "parting_Ru1–C15_Å": 2.17, "bonded": "Ru to 3 Ru; C to 1 Ru (×2); C to 3 Ru; O to 1 Ru"}, "after": {"eV_against_the_top_on_the_structures_mesh": -0.47, "parting_Ru1–C15_Å": 2.2, "bonded": "Ru to 3 Ru; C to 2 Ru; C to 1 Ru; C to 3 Ru (×2); O to 1 Ru (×2)"}}, "at_the_top": {"bonds_to_the_slab_Å": {"Ru1–Ru(s)": [2.66, 2.69, 3.12], "C11–Ru(s)": [2.31], "C19–Ru(s)": [2.1, 2.14, 2.28], "O20–Ru(s)": [2.18], "C21–Ru(s)": [2.05]}, "own_bonds_Å": {"Ru1–C2": 2.21, "C2–C5": 1.52, "C9–C11": 1.45, "Ru1–C13": 2.37, "C11–C13": 1.47, "Ru1–C15": 2.17, "C13–C15": 1.42, "Ru1–C17": 2.33, "C9–C17": 1.42, "C15–C17": 1.45, "Ru1–C19": 2.06, "C19–O20": 1.26, "Ru1–C21": 1.98, "C21–O22": 1.2}, "bader_charge_e": -0.72, "bader_charges_e": {"Ru1": 0.62, "C2": -0.11, "C5": 0.04, "C9": -0.08, "C11": -0.12, "C13": -0.09, "C15": -0.1, "C17": -0.1, "C19": 0.37, "O20": -1.05, "C21": 0.68, "O22": -1.11}, "work_function_eV": {"the_layer_alone": 5.28, "with_it": 4.69}, "wavenumbers_cm-1": "20i 51 67 84 90 111 122 130 156 162 177 192 209 228 248 291 309 315 350 372 394 418 433 456 515 541 578 684 716 740 790 803 811 859 884 941 955 959 968 1005 1029 1038 1072 1164 1216 1227 1283 1325 1361 1366 1370 1392 1424 1430 1447 1689 2918 2941 2955 2976 2995 3011 3042 3120 3133 3162", "to_the_nearest_spectators_Å": ["H10–H(l) 2.09", "C11–H(l) 2.33", "O20–H(l) 2.51"]}}, "notes": ["On the clean face, the reactants are still whole on both sides of the saddle, so it only changes how they're bound."], "run_times": ["a search for a fragment's layers with the learned potential PET-MAD (138 atoms): 2,236 s on 16 vCPUs (AMD EPYC).", "anneals by molecular dynamics, and relaxations with a learned potential, and not DFT (116 atoms): 110 s on one shared H100.", "relaxations with a learned potential, and not DFT (116 atoms): 1 s on one shared H100.", "rev-vdW-DF2 relaxation of a slab in our DFT code, 5 runs (116 atoms): 65 to 580 s each on 16 vCPUs (AMD EPYC, Intel Xeon).", "rev-vdW-DF2 single point on a slab in our DFT code, with a search for lower electronic states, 3 runs (116 atoms): 39 to 776 s each on 16 vCPUs (AMD EPYC).", "a search for a fragment's poses with the learned potential PET-MAD (122 atoms): 853 s on 16 vCPUs (AMD EPYC).", "a search for a step's saddles with the learned potential PET-MAD, 5 runs (122 to 138 atoms): 2,465 to 9,878 s each on 16 vCPUs (AMD EPYC, Intel Xeon).", "a search for a fragment's poses among spectators with the learned potential PET-MAD (138 atoms): 1,581 s on 16 vCPUs (AMD EPYC).", "rev-vdW-DF2 search for a saddle and its ends in our DFT code, with the learned potential PET-MAD choosing the steps, 3 runs (138 atoms): 1,188 to 8,502 s each on 16 vCPUs (AMD EPYC, Intel Xeon).", "r²SCAN+rVV10 single point on a slab in our DFT code, with a search for lower electronic states, 2 runs (116 to 138 atoms): 365 to 678 s each on 16 vCPUs (AMD EPYC, Intel Xeon).", "optB88-vdW single point on a slab in our DFT code, with a search for lower electronic states, 2 runs (116 to 138 atoms): 90 to 161 s each on 16 vCPUs (AMD EPYC).", "RPBE single point on a slab in our DFT code, with a search for lower electronic states, 2 runs (116 to 138 atoms): 61 to 149 s each on 16 vCPUs (AMD EPYC, Intel Xeon).", "a run of our DFT code that needed more memory (138 atoms): 1,268 s on 16 vCPUs (Intel Xeon).", "rev-vdW-DF2 single point on a slab in our DFT code, with a search for lower electronic states (138 atoms): 428 s on 32 vCPUs (AMD EPYC).", "rev-vdW-DF2 force constants of an adsorbate by finite differences in our DFT code, 4 runs (138 atoms): 976 to 3,627 s each on 16 vCPUs (AMD EPYC, Intel Xeon)."]}